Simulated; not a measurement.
{"formula": "K3UO2F5", "space_group": "I4_1/a", "property": "elastic stiffness", "method": {"name": "r²SCAN, from the stresses under small strains with the atoms relaxed, at 0 K", "program": "dft", "known_error": "In our tests of r²SCAN on semiconductors and insulators without moments, the bulk modulus was typically 6% from the measured one (167 crystals), and the shear modulus 4%, mostly too high (57)."}, "notes": ["The values leave out spin–orbit coupling.", "The remaining notes are on the crystal's structure and ground state.", "Where empty 5f levels set the gap, that in r²SCAN can be far narrower than a hybrid functional's, and we haven't tested it against measurement.", "With spin–orbit coupling a gap in r²SCAN is usually too narrow, so it needn't be nearer the real one than the gap without."], "caution": "Some of these results are doubtful; see the notes after them.", "structure": {"origin_choice": 2, "cell": {"a": 9.123, "c": 18.076}, "sites": [["K", "4a", 0, 0.25, 0.125], ["K", "4b", 0, 0.25, 0.625], ["K", "16f", 0.2127, 0.0144, 0.4861], ["U", "8e", 0, 0.25, 0.3534], ["O", "16f", 0.0479, 0.444, 0.8971], ["F", "8e", 0, 0.25, 0.4799], ["F", "16f", 0.019, 0.3951, 0.253], ["F", "16f", 0.0587, 0.4801, 0.3932]], "relaxed_in": "r²SCAN", "starting_structure": "a measured one from the Crystallography Open Database"}, "values": {"bulk_modulus_GPa": null, "shear_modulus_GPa": null, "young_modulus_GPa": null, "poisson_ratio": null, "elastically_stable": null, "elastic_constants_GPa": null, "density_g_per_cm3": 4.26}, "measured": ["Measured: density 4.263 g/cm³ (tetragonal, single crystal, given as specific gravity)."], "ground_state": {"method": "r²SCAN", "program": "dft", "energy_above_hull_meV_per_atom": 0, "magnetic_order": "none"}, "notes_on_the_results": {"notes": ["A strain of about 1% moves atoms by up to 0.34 Å, too far for the stresses to be taken as linear in it, so there are no reliable elastic constants. The crystal is very soft along that motion, or unstable. Atoms of the site F3, counting that element's sites in the structure's order, move furthest, one of them roughly along [011], under the strain ε₃ = +1%, ε₄ = +1.5%, ε₆ = +1.5% (x along a and y in the plane of a and b).", "A linear fit to the stresses all the same gives, in GPa, C₁₁ = 56.5, C₁₂ = 22.1, C₁₃ = 16.5, C₃₃ = 57.1, C₄₄ = 8.9, C₆₆ = 9.6, C₁₆ = 2.1 (atoms relaxed under strains of about 1%, x along a and y in the plane of a and b). Hill's mean of those gives a bulk modulus of 31.1 GPa and a shear modulus of 12.3 GPa. These numbers may be far off, and don't count as results.", "The remaining notes are on the crystal's structure and ground state.", "The ground state's band edges weren't searched for again with spin–orbit coupling, so its gap with that may be too wide."]}, "run_times": {"this_property": ["r²SCAN relaxation in a fixed cell for the elastic constants, 4 runs (44 atoms, 32 k-points): from 54 s (5 steps) to 93 s (7 steps) on 16 vCPUs (AMD EPYC), summing to 4.5 min."]}}